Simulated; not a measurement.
{"formula": "Ce5Mn2B6", "space_group": "R-3m", "property": "electric field gradients and quadrupole couplings", "method": {"name": "r²SCAN", "program": "dft", "known_error": "In our tests on 74 crystals, none a known magnet or with a U, 83 quadrupole couplings lay typically 10% from the measured ones, but small ones can be far off, and in four salts with nearly degenerate d orbitals Fe's Mössbauer splittings were mostly 1.6 to 3 times too large."}, "notes": ["The gradients are for atoms at rest. Vzz is the tensor's principal value of largest size. A coupling is the size of eQVzz/h, for the isotope's tabulated quadrupole moment Q (Stone, IAEA, INDC(NDS)-0833, 2021). A site's number counts its element's sites in the structure's order.", "Spin–orbit coupling is left out, which can move the gradients at and beside Ce. In our tests it moved some heavy elements' by next to nothing, and Bi's in Bi₂Se₃ by over half.", "The remaining notes are on the crystal's structure and ground state.", "r²SCAN leaves the 4f electron of trivalent Ce at the Fermi level, which can make an insulator a metal. A partly filled 4f shell has several states in r²SCAN, and a calculation can end in one that is up to 0.1 eV per atom above the lowest.", "r²SCAN can give a metal moments that are too large, or that the real one lacks, and can choose the wrong order."], "caution": "Some of these results are doubtful; see the notes after them.", "values": {"sites": {"Ce1": {"Vzz_1e21_V_per_m2": null}, "Ce2": {"Vzz_1e21_V_per_m2": null}, "Ce3": {"Vzz_1e21_V_per_m2": null}, "Mn": {"Vzz_1e21_V_per_m2": 2.06, "asymmetry": 0.0, "isotope": "55Mn", "quadrupole_coupling_size_MHz": 16.4, "highest_NQR_line_MHz": 4.92}, "B": {"Vzz_1e21_V_per_m2": 0.5, "asymmetry": 0.12, "Vzz_axis": "along c", "isotope": "11B", "quadrupole_coupling_size_MHz": 0.495, "highest_NQR_line_MHz": 0.248}}}, "structure": {"cell": {"a": 5.343, "c": 25.198}, "sites": [["Ce", "3a", 0, 0, 0], ["Ce", "6c", 0, 0, 0.2505], ["Ce", "6c", 0, 0, 0.4162], ["Mn", "6c", 0, 0, 0.1156], ["B", "18g", 0.3331, 0, 0.5]], "relaxed_in": "r²SCAN", "starting_structure": "a calculated one, made by putting other elements into a structure from the Materials Project or the Crystallography Open Database and relaxing it with the learned potential PET-OMat"}, "ground_state": {"method": "r²SCAN", "program": "dft", "energy_above_hull_meV_per_atom": 0, "magnetic_order": "antiferromagnetic"}, "notes_on_the_results": {"notes": ["In 10²¹ V/m², Vzz comes out as +3.23 (asymmetry 0.00) at Ce1, −19.7 (asymmetry 0.00) at Ce2 and −19.0 (asymmetry 0.00) at Ce3. That isn't given as a value, since the f shell may be partly filled, and this calculation can't be relied on for which of its orbitals are filled.", "Among the atoms of B, Vzz lies along 6 different directions.", "By Löwdin's projections, B's p orbital along the axis of Vzz holds 0.84 electrons, and the two across it 0.85 each on average. These counts move charge from anions to cations, so they compare only between sites with like neighbours, and to about 0.03 electron. In our tests an imbalance of under 0.2 electron followed the gradient poorly.", "At Mn, a coarser mesh of k-points may change the gradient by up to a quarter, or by 0.04 × 10²¹ V/m² where it is small.", "The gradients are those of the magnetic state, whose order, uneven filling of the orbitals or slight distortion can give a site a gradient or an asymmetry that the structure's symmetry forbids. Where it makes a site's atoms differ, the largest is given. Vzz runs from −19.7 to −19.1 at Ce2, from −19.0 to −18.1 at Ce3 and from +1.84 to +2.06 at Mn. An NQR line leaves out the hyperfine field of that order, which would split it."]}, "run_times": {"this_property": ["r²SCAN single point with electric field gradients, 2 runs (26 atoms, spin-polarised): 11 min (128 k-points) and 20 min (256 k-points) on 16 vCPUs (Intel Xeon).", "r²SCAN single point (26 atoms, 256 k-points, spin-polarised): 13 min on 16 vCPUs (Intel Xeon).", "Together these used 12 vCPU-hours."]}}